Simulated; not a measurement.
{"formula": "TaNbW4Mo2", "space_group": "P-4m2", "property": "orbital make-up of the electronic states", "method": {"name": "r²SCAN, with Löwdin's projections of the states", "program": "our DFT code", "known_error": "In our tests on 61 crystals, our DFT code and VASP agreed within 0.05 eV on a centre and 1 point on a share nine times in ten, but another choice of orbitals often changes a share by 10 to 60% of itself, and typically moves a centre by 0.1 eV, or by 0.3 for an early metal's d and 0.7 for a metal's p."}, "notes": ["Our DFT code projects the states on free atoms' orbitals, made orthogonal by Löwdin's method, and our own script averages over energy, so counts and shares are approximate.", "A shell's centre is the mean energy of the middle 80% of its filled states, over all its element's atoms, and its marks are the means around their 10% and 90% points. Its count includes its share of the bonds, so a formally empty shell has one too.", "Energies are from the Fermi level, and states are counted down to −17 eV. A shell may have gaps between its marks, so its centre is a mean and needn't be a level. Weight in a distant band can pull a mark far out, and the centre too.", "Densities of states are of both spins, and are converged to about 5%, except beside narrow peaks and in dips. Those at the Fermi level are averaged over about 0.1 eV, so beside a steep edge they take in its tail.", "The rest of the states lies in shells that aren't named, such as most elements' outer s, or in no orbital, as between the atoms. Most metals' empty p shells aren't projected on, so their neighbours' counts and shares take in part of that weight.", "These states are calculated without spin–orbit coupling, which would split Ta 5d and W 5d."], "structure": {"cell": {"a": 4.513, "c": 6.378}, "sites": [["Ta", "1a", 0, 0, 0], ["Nb", "1c", 0.5, 0.5, 0.5], ["W", "1b", 0.5, 0.5, 0], ["W", "1d", 0, 0, 0.5], ["W", "2g", 0, 0.5, 0.2504], ["Mo", "2g", 0, 0.5, 0.7497]], "relaxed_in": "r²SCAN", "starting_structure": "a calculated one from the Open Quantum Materials Database"}, "values": {"filled_shells": {"Ta 5d": {"electrons_per_atom": 4.0, "centre_eV": -2.49, "lower_mark_eV": -4.7, "upper_mark_eV": -0.8}, "Nb 4d": {"electrons_per_atom": 4.2, "centre_eV": -2.47, "lower_mark_eV": -4.7, "upper_mark_eV": -0.8}, "W 5d": {"electrons_per_atom": 4.9, "centre_eV": -2.59, "lower_mark_eV": -4.5, "upper_mark_eV": -0.9}, "Mo 4d": {"electrons_per_atom": 5.3, "centre_eV": -2.51, "lower_mark_eV": -4.6, "upper_mark_eV": -0.8}}, "states_at_the_fermi_level_per_eV_per_atom": 0.42, "mean_states_per_eV_per_atom_in_ranges_from_the_fermi_level": {"−1.5 to 0 eV": 0.98, "−0.3 to 0 eV": 0.45, "0 to 0.3 eV": 0.35, "0 to 1.5 eV": 0.5}, "shares_at_the_fermi_level_percent": {"W 5d": 40, "Mo 4d": 25, "Nb 4d": 7, "Ta 5d": 7, "the rest": 20}, "states_at_the_fermi_level_per_eV_per_atom_of_its_element": {"Ta 5d": 0.24, "Nb 4d": 0.25, "W 5d": 0.34, "Mo 4d": 0.43}}, "ground_state": {"method": "r²SCAN", "program": "our DFT code", "energy_above_hull_meV_per_atom": 6, "magnetic_order": "none"}, "notes_on_the_results": {"notes": ["Within 1.5 eV of the Fermi level the density of states, per eV and atom and averaged over about 0.1 eV, is highest (1.61) at −1.35 eV. It stays above half of that from −2.98 to −0.63 eV, which reaches beyond those 1.5 eV. Within 1.5 eV of the Fermi level it is lowest (0.32) at +0.30 eV."]}, "run_times": {"this_property": ["Our DFT code, r²SCAN single point with density of states (8 atoms, 384 k-points, 2,475-point k-mesh for the density of states): 30 s on 16 vCPUs (AMD EPYC)."]}}